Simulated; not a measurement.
{"film": "amorphous InGaZnO₄", "defect": "one H in an oxygen vacancy", "method": "Plane-wave PAW DFT in VASP 6.6.1, with the potentials In_d, Ga_d_GW, Zn, O and H, at 450 eV, in a periodic amorphous cell of about 72 metal atoms, made self-consistent at the one k-point (¼, ¼, ¼). Each run begins with a rough one in PBEsol, which in a charged cell gives a BRMIX warning, as it starts from neutral atoms. Every run is a single point at a structure that r²SCAN relaxed in our DFT code, in a cell that a learned potential had quenched. A defect's structure is a minimum from a search about one site. It needn't be the lowest there, nor its charge the stable one. The cell has one defect for about 100 O, and a uniform background cancels any charge. Its O are matched to the perfect film's by the least movement, which also names any vacant site, and a distance from the defect is from the nearest of that site and its H. r²SCAN and LAK are meta-GGAs, and HSE06 is a screened hybrid. A hyperfine coupling, as ESR or ENDOR sees it, is between the cell's one unpaired electron and a nucleus, with the atoms at rest, scalar relativity and no spin–orbit coupling. It has an isotropic (Fermi contact) part and a dipolar one, and its principal values include both. The core's polarisation is included for O, and left out for the metals. The nuclear g-factors are 5.586 for ¹H, −0.758 for ¹⁷O, 1.231 for ¹¹⁵In, 1.344 for ⁶⁹Ga and 0.350 for ⁶⁷Zn, from PySCF's table. An atom's spin is that within its own sphere, so the atoms' spins add up to less than one, and H's small sphere holds only about 37% of a neutral H atom's. The spread is the share of the atoms over which the spin lies, by the participation ratio of their spins' sizes. The pattern's standard deviation is that in field of all the ESR lines together, resolved splittings included, from the couplings of all the cell's In, Ga and H, taken as those isotopes, over all directions, at a g of 2 and in a much greater field. It isn't one line's width, and where one nucleus gives most of it, ESR may see separate lines. In, Ga and Zn count as bonded to O within 2.65, 2.35 and 2.5 Å, and to H within 2.45, 2.2 and 2.25, and H to O within 1.3.", "film's_making": "The film is modelled by 8 cubic, periodic and stoichiometric cells of 168 atoms, with no surface and no hydrogen of their own. A learned potential cooled each from a melt, at 10 K/ps from 1,900 to 700 K, at no pressure. r²SCAN relaxed the cells to zero pressure, though a cube keeps a shear stress of about 1 GPa, and aged them: it put a vacancy (neutral, and +2) or a proton at each O, or a hydride beside each metal atom, relaxed, undid that and relaxed again, and kept any form that was over 0.04 eV lower with no O–O or metal–metal bond. A wider search can still find lower ones. A sputtered or ALD film isn't made so, and its structure may differ.", "known_errors": "Such a form is almost never the stable one, and many sites have none. Of about 2,100, 99% lay over the mean of the two neighbouring charges in HSE06, and a neutral H atom by 1.7 to 3.2 eV. In eight small radicals in r²SCAN, each element's largest principal values were on average within 3% of those of PySCF with all electrons. In another, whose spin lies in a p orbital of O, r²SCAN's isotropic part there was 50% too large, and HSE06's 4%. At a Zn with spin in its d shell, the core's term that is left out can exceed the isotropic coupling. In six defects' cells in r²SCAN, four k-points moved the largest isotropic coupling by at most 3%, though in three the gap closed, so a larger cell, which wasn't tried, might not hold the electron so. LAK's and HSE06's values are at r²SCAN's structure, and would differ at their own. No second code has repeated a film.", "lab_check": "Against the largest principal values at ten nuclei, of interstitial Zn in ZnSe, H in CaF₂, muonium in MgO and the radicals ZnH, GaO and InO, HSE06's median miss was 5%, with eight within 30%, which passes our bars of 15% and three quarters. r²SCAN's was 5%, and LAK's 6%. But the only Ga and In among them, in GaO and InO, were 46 and 68% too small in HSE06, 30 and 44% in r²SCAN, and 10 and 12% in LAK. We found no measured coupling of a vacancy, or in a film.", "series": "Hyperfine couplings: single H atoms in oxygen vacancies in amorphous InGaZnO₄", "cell": {"name": "cell 3, site 72", "atoms_with_no_defect": "In24 Ga24 Zn24 O96", "side_Å": 12.92, "film's_density_g/cm³": 5.84}, "charge": "0", "hydrogen_is": "H on metal", "metals_about_the_vacant_site_in_the_perfect_film": "In2GaZn", "atoms_within_4_Å_of_the_defect_or_described_below,_by_their_numbers_in_this_cell,_xyz_in_Å": "the vacant site: -3.15 -2.06 1.66; H 167: 0.00 0.00 0.00; Zn 63: 0.02 0.23 -1.67; In 15: -3.05 -1.74 -0.16; O 165: -1.96 -0.66 1.24; In 17: 0.54 -0.76 1.74; In 13: -3.89 -4.00 2.20; Zn 60: -2.80 -0.29 2.95; Ga 30: -2.33 1.05 0.58; O 80: 1.42 -1.01 -2.11; O 124: 1.33 1.84 -1.55; O 116: -5.46 -0.83 0.82; O 126: -1.99 -3.52 3.76; O 164: -1.40 2.46 -0.04; O 88: 2.49 -1.19 0.74; O 100: 0.83 1.32 2.40; O 131: -4.33 -0.61 3.95; Zn 50: 2.76 -0.09 -1.06; O 102: -4.65 -2.77 -0.84; O 160: -1.46 -2.46 -1.31; O 92: 0.02 -2.79 1.48; Ga 25: 0.29 3.10 -0.77; O 78: -5.12 -3.49 3.80; O 82: -1.34 0.94 -2.87; Ga 47: -6.13 -2.50 0.31; O 141: -1.01 -0.40 3.71; Zn 67: -0.01 -3.38 -0.35; O 94: -3.31 0.31 -0.86; O 104: -6.00 -3.99 1.40; Ga 31: -0.44 -3.94 2.79; O 86: -3.46 -5.51 0.70; O 139: -3.14 1.58 2.19; Zn 64: -1.39 -1.98 4.90; In 14: -6.36 -0.43 2.68; In 19: -3.97 5.63 1.91; In 0: -5.35 -5.33 4.83", "about_this_form": ["In r²SCAN this form's highest filled level lies over the conduction edge or within 0.3 eV of it, so in a larger cell the band may take its electrons."], "electrons": "one more than O²⁻, OH⁻, H⁻ and H₂ need", "spin's_spread": {"r²SCAN": 0.047, "LAK": 0.044, "HSE06": 0.038}, "atom_with_the_most_spin_in_its_sphere": {"r²SCAN": "In 13", "LAK": "In 13", "HSE06": "In 13"}, "nuclei,_which_are_any_H_and_the_atoms_with_the_most_spin_or_contact_density": [{"nucleus": "¹H of atom 167", "neighbours_(and_how_many_O_each_metal_has)": "Zn at 1.68 Å (3 O), In at 1.98 Å (6 O); nearest O at 2.41 and 2.74 Å", "spin_in_s,_p_and_d": {"r²SCAN": "0.004 0.000 0.000", "LAK": "0.003 0.000 0.000", "HSE06": "0.003 0.000 0.000"}, "isotropic_coupling_MHz": {"r²SCAN": 15.0, "LAK": 12.5, "HSE06": 10.7}, "principal_values_MHz": {"r²SCAN": [14.4, 14.4, 16.1], "LAK": [11.9, 12.0, 13.7], "HSE06": [10.1, 10.2, 11.9]}}, {"nucleus": "¹¹⁵In of atom 13", "neighbours": "O at 2.09, 2.17, 2.25, 2.26 and 2.50 Å; nearest metal Zn at 3.22 Å", "from_the_defect_Å": 2.15, "in_the_perfect_film": "O at 2.08, 2.08, 2.13, 2.27, 2.30 and 2.45 Å; nearest metal Zn at 3.19 Å", "moved_from_there_Å": 0.16, "spin_in_s,_p_and_d": {"r²SCAN": "0.115 0.075 0.005", "LAK": "0.125 0.083 0.002", "HSE06": "0.136 0.076 0.007"}, "isotropic_coupling_MHz": {"r²SCAN": 3571, "LAK": 3643, "HSE06": 3836}, "principal_values_MHz": {"r²SCAN": [3493, 3494, 3725], "LAK": [3558, 3558, 3812], "HSE06": [3752, 3753, 4004]}}, {"nucleus": "¹⁷O of atom 86", "neighbours_(and_how_many_O_each_metal_has)": "Ga at 1.81 Å (4 O), In at 2.17 Å (5 O), In at 2.21 Å (6 O)", "from_the_defect_Å": 3.6, "in_the_perfect_film": "Ga at 1.81 Å (4 O), In at 2.13 Å (6 O), In at 2.29 Å (6 O)", "moved_from_there_Å": 0.2, "spin_in_s,_p_and_d": {"r²SCAN": "0.007 0.055 0.000", "LAK": "0.007 0.058 0.000", "HSE06": "0.007 0.056 0.000"}, "isotropic_coupling_MHz": {"r²SCAN": -61.2, "LAK": -63.1, "HSE06": -63.2}, "principal_values_MHz": {"r²SCAN": [-50.4, -50.6, -82.7], "LAK": [-52.4, -52.8, -83.9], "HSE06": [-51.8, -51.9, -85.8]}}, {"nucleus": "¹⁷O of atom 102", "neighbours_(and_how_many_O_each_metal_has)": "Ga at 1.89 Å (4 O), Zn at 1.93 Å (4 O), In at 2.02 Å (4 O)", "from_the_defect_Å": 3.0, "in_the_perfect_film": "Ga at 1.84 Å (4 O), Zn at 1.91 Å (4 O), In at 2.06 Å (5 O)", "moved_from_there_Å": 0.13, "spin_in_s,_p_and_d": {"r²SCAN": "0.004 0.053 0.000", "LAK": "0.004 0.056 0.000", "HSE06": "0.005 0.051 0.000"}, "isotropic_coupling_MHz": {"r²SCAN": -37.6, "LAK": -40.0, "HSE06": -37.9}, "principal_values_MHz": {"r²SCAN": [-26.9, -27.2, -58.7], "LAK": [-29.4, -29.6, -60.8], "HSE06": [-27.2, -27.6, -58.9]}}, {"nucleus": "¹¹⁵In of atom 15", "neighbours": "O at 2.02, 2.07, 2.08 and 2.18 Å; nearest metal Ga at 2.98 Å", "from_the_defect_Å": 1.85, "in_the_perfect_film": "O at 2.02, 2.04, 2.06, 2.11 and 2.55 Å; nearest metal Ga at 3.00 Å", "moved_from_there_Å": 0.23, "spin_in_s,_p_and_d": {"r²SCAN": "0.013 0.016 0.012", "LAK": "0.011 0.016 0.012", "HSE06": "0.015 0.018 0.012"}, "isotropic_coupling_MHz": {"r²SCAN": 391, "LAK": 327, "HSE06": 402}, "principal_values_MHz": {"r²SCAN": [364, 370, 439], "LAK": [298, 303, 380], "HSE06": [373, 377, 455]}}, {"nucleus": "¹¹⁵In of atom 19", "neighbours": "O at 2.10, 2.10, 2.16, 2.17, 2.21 and 2.45 Å; nearest metal Ga at 3.06 Å", "from_the_defect_Å": 5.3, "in_the_perfect_film": "O at 2.10, 2.12, 2.15, 2.19, 2.29 and 2.38 Å; nearest metal Ga at 3.09 Å", "moved_from_there_Å": 0.08, "spin_in_s,_p_and_d": {"r²SCAN": "0.004 0.001 0.001", "LAK": "0.004 0.001 0.001", "HSE06": "0.004 0.001 0.000"}, "isotropic_coupling_MHz": {"r²SCAN": 127, "LAK": 102, "HSE06": 110}, "principal_values_MHz": {"r²SCAN": [125, 125, 130], "LAK": [100, 100, 105], "HSE06": [108, 108, 113]}}, {"nucleus": "¹¹⁵In of atom 0", "neighbours": "O at 2.12, 2.12, 2.13, 2.14 and 2.22 Å; nearest metal Zn at 3.12 Å", "from_the_defect_Å": 5.06, "in_the_perfect_film": "O at 2.12, 2.13, 2.13, 2.15 and 2.20 Å; nearest metal Zn at 3.11 Å", "moved_from_there_Å": 0.06, "spin_in_s,_p_and_d": {"r²SCAN": "0.004 0.000 0.000", "LAK": "0.003 0.000 0.000", "HSE06": "0.003 0.000 0.000"}, "isotropic_coupling_MHz": {"r²SCAN": 118, "LAK": 93, "HSE06": 96}, "principal_values_MHz": {"r²SCAN": [117, 117, 118], "LAK": [92, 92, 94], "HSE06": [95, 96, 97]}}], "ESR_pattern's_standard_deviation_mT": {"whole": {"r²SCAN": 369.3, "LAK": 375.9, "HSE06": 396.4}, "without_the_nucleus_that_adds_most": {"r²SCAN": 45.4, "LAK": 37.5, "HSE06": 44.8}}, "run_times": ["r²SCAN single point with spin, and hyperfine couplings, in VASP (168 atoms): 2,133 s on 16 vCPUs (AMD EPYC).", "LAK single point with spin, and hyperfine couplings, in VASP (168 atoms): 2,761 s on 16 vCPUs (AMD EPYC).", "HSE06 single point with spin, and hyperfine couplings, in VASP (168 atoms): 5,096 s on 32 vCPUs (AMD EPYC)."]}